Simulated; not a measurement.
{"formula": "YAgTe2", "space_group": "P-42_1m", "property": "Seebeck coefficient against doping and temperature", "of": {"carriers": "holes"}, "method": {"name": "Boltzmann equation at a constant relaxation time, on HSE06's bands with spin–orbit coupling, as our own script fitted them to its levels and r²SCAN's", "program": "The DFT code and BoltzTraP2 26.3.1", "known_error": "In our only tests with gaps over 1 eV in r²SCAN, on three oxides and TiCoSb, whose gaps reach 2.2 eV, it fell short of all 14 measured coefficients, typically by a third."}, "notes": ["BoltzTraP2 interpolated the bands from 202 k-points that symmetry leaves distinct, and misses further points near the edges by about 2 meV.", "Each mass is that of one parabolic band with as many holes and the same conductivity or Seebeck coefficient.", "The values without an axis are for grains of all orientations side by side.", "While one sign of carrier conducts, the coefficient depends on how the relaxation time changes with energy, and not on its length. The second set of values has scattering in proportion to the density of states, which in doped crystals missed measurements by more, nearly always falling short, and sometimes had the wrong sign.", "Doping only moves the Fermi level in the static crystal's bands, which is crude at 10²¹ per cm³. Phonon drag and polarons are left out, and whether the crystal can be so doped or so heated isn't calculated.", "The remaining notes are on the crystal's structure and ground state.", "r²SCAN+rVV10 puts Cu's and Ag's filled d levels too high, so such a compound's gap is typically 0.6 to 1.1 eV too narrow, and can close."], "caution": "The crystal's structure or ground state is in some doubt; see the notes after the results.", "structure": {"cell": {"a": 7.114, "c": 4.633}, "sites": [["Ag", "2a", 0, 0, 0], ["Y", "2c", 0, 0.5, 0.2001], ["Te", "4e", 0.2026, 0.7026, 0.7129]], "relaxed_in": "r²SCAN+rVV10", "starting_structure": "a calculated one from the Materials Project"}, "values": {"net_doping_per_cm3": [1e+18, 1e+19, 1e+20, 1e+21], "seebeck_coefficient_microvolt_per_K": {"300 K": [388, 214, 95, 32], "600 K": [527, 335, 169, 67], "900 K": [605, 409, 227, 101]}, "seebeck_coefficient_with_scattering_by_density_of_states_microvolt_per_K": {"300 K": [284, 109, 43, -4], "600 K": [413, 224, 88, 1], "900 K": [493, 299, 132, 15]}, "seebeck_coefficient_by_axis_microvolt_per_K": {"a": {"300 K": [381, 207, 93, 32], "600 K": [522, 330, 167, 66], "900 K": [602, 406, 225, 100]}, "c": {"300 K": [409, 233, 99, 32], "600 K": [541, 347, 174, 67], "900 K": [613, 416, 231, 103]}}, "conductivity_over_relaxation_time_1e18_per_ohm_m_s": {"300 K": [0.082, 0.76, 6.2, 46], "600 K": [0.066, 0.65, 5.9, 44], "900 K": [0.058, 0.57, 5.4, 42]}, "conductivity_over_relaxation_time_by_axis_1e18_per_ohm_m_s": {"a": {"300 K": [0.092, 0.85, 6.4, 47], "600 K": [0.071, 0.69, 6.1, 46], "900 K": [0.061, 0.6, 5.6, 43]}, "c": {"300 K": [0.061, 0.6, 5.7, 43], "600 K": [0.057, 0.56, 5.4, 42], "900 K": [0.052, 0.52, 5.0, 40]}}, "undoped_seebeck_coefficient_microvolt_per_K": {"900 K": 99}, "undoped_seebeck_coefficient_with_scattering_by_density_of_states_microvolt_per_K": {"900 K": 412}, "undoped_seebeck_coefficient_by_axis_microvolt_per_K": {"a": {"900 K": 371}, "c": {"900 K": -252}}, "undoped_conductivity_over_relaxation_time_1e18_per_ohm_m_s": {"900 K": 0.0013}, "undoped_conductivity_over_relaxation_time_by_axis_1e18_per_ohm_m_s": {"a": {"900 K": 0.0011}, "c": {"900 K": 0.0017}}, "undoped_carriers_of_each_sign_per_cm3": {"900 K": 1.3e+16}, "fermi_level_below_the_valence_band_top_eV": {"300 K": [-0.04, 0.03, 0.14, 0.41], "600 K": [-0.17, -0.04, 0.11, 0.4], "900 K": [-0.32, -0.14, 0.06, 0.37]}, "conductivity_mass_in_electron_masses": {"300 K": [0.34, 0.37, 0.46, 0.62], "600 K": [0.43, 0.44, 0.48, 0.64], "900 K": [0.49, 0.49, 0.52, 0.68]}, "seebeck_mass_in_electron_masses": {"300 K": [0.44, 0.5, 0.73, 1.1], "600 K": [0.65, 0.67, 0.78, 1.1], "900 K": [0.79, 0.8, 0.87, 1.2]}, "highest_power_factor_over_relaxation_time_1e10_W_per_m_K2_s": {"300 K": 5.7, "600 K": 20, "900 K": 42}, "doping_at_that_power_factor_per_cm3": {"300 K": 2e+20, "600 K": 1e+21, "900 K": 1e+21}, "seebeck_coefficient_at_that_power_factor_microvolt_per_K": {"300 K": 69, "600 K": 67, "900 K": 101}, "with_a_coefficient_of_at_least_100_microvolt_per_K": {"highest_power_factor_over_relaxation_time_1e10_W_per_m_K2_s": {"300 K": 5.5, "600 K": 19}, "doping_at_that_power_factor_per_cm3": {"300 K": 9e+19, "600 K": 3e+20}, "seebeck_coefficient_at_that_power_factor_microvolt_per_K": {"300 K": 101, "600 K": 103}}, "gap_of_these_bands_eV": 1.38}, "ground_state": {"method": "r²SCAN+rVV10", "program": "dft", "energy_above_hull_meV_per_atom": 2, "magnetic_order": "none"}, "notes_on_the_results": {"notes": ["The bands are r²SCAN's, corrected by a fit to HSE06's own levels at 37 k-points. Near the edges the fit misses a point that is left out of it by about 7 meV, on average.", "The bands have a gap of 1.38 eV, against a gap of 1.06 eV in r²SCAN with spin–orbit coupling.", "Within 0.3 eV of their top, the valence bands have maxima at Γ (one valley), at Γ (one valley, in one spin–orbit branch, 0.06 eV lower) and at a point near k = (0.03, 0.03, 0) (one valley, in one spin–orbit branch, 0.17 eV lower). Here k is in the reciprocal axes of the conventional cell. Valleys with a barrier of under 15 meV between them count as one. Where the coupling parts the spins, a valley that is named for a point may lie beside it.", "The undoped values hang on the gap, and the coefficient above all on the assumption that electrons and holes have the same relaxation time. At 900 K they hold only for a perfect crystal, since a real one's defects can outnumber so few carriers. At 300 and 600 K the gap is too wide for the sums to give them.", "The highest power factor is sought among the dopings of 10¹⁷ to 10²¹ per cm³ that give the coefficient the carriers' own sign, and leave the Fermi level within 0.5 eV of the gap. At 600 and 900 K it is still rising at one of those limits. At 300 and 600 K its coefficient is under 100 μV/K in size, so the carriers' own conduction of heat would leave a poor thermoelectric.", "The remaining notes are on the crystal's structure and ground state.", "Only estimates put some other structures of this formula higher, so one may still be lower. They rest on stored DFT results in the DFT code's r²SCAN, shifted by a fit to the scale of the DFT code's r²SCAN+rVV10. Only the shift depends on structures that a learned potential relaxed."]}, "run_times": {"this_property": ["r²SCAN single point, 2 runs (8 atoms): 10 s (48 k-points) and 25 s (160 k-points) on 4 vCPUs.", "r²SCAN single point with band energies, 4 runs (8 atoms, 48 k-points): from 9 s (bands at 6 k-points) to 16 s (bands at 46 k-points) on 4 vCPUs (Intel Xeon), summing to 51 s.", "r²SCAN+SOC single point with band energies, 3 runs (8 atoms, 48 k-points): from 14 s (bands at 27 k-points) to 32 s (bands at 81 k-points) on 16 vCPUs (AMD EPYC), summing to 78 s.", "r²SCAN+SOC single point with band energies, 5 runs (8 atoms, 48 k-points): from 29 s (bands at 6 k-points) to 37 s (bands at 12 k-points) on 4 vCPUs (AMD EPYC), summing to 2.6 min.", "Gaussian-process model of a hybrid's correction to the bands, 3 runs: 1 to 2 s each on 4 vCPUs, summing to 4 s.", "HSE06+SOC single point with band energies, 2 runs (8 atoms, 16 k-points, light settings): 2.3 min (bands at 12 k-points) and 2.6 min (bands at 18 k-points) on 16 vCPUs (AMD EPYC).", "BoltzTraP2, band interpolation and Boltzmann transport (8 atoms, 18 bands, 202 irreducible k-points): 9 s on 4 vCPUs (Intel Xeon).", "BoltzTraP2, band interpolation and search for valleys (8 atoms, 18 bands, 202 irreducible k-points): 8 s on 4 vCPUs (Intel Xeon).", "Together these used 2.0 vCPU-hours."]}}